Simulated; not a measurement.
{"formula": "SrSiF", "space_group": "R-3m", "property": "orbital make-up of the electronic states", "method": {"name": "r²SCAN, with Löwdin's projections of the states", "program": "our DFT code", "known_error": "In our tests on 61 crystals, our DFT code and VASP agreed within 0.05 eV on a centre and 1 point on a share nine times in ten, but another choice of orbitals often changes a share by 10 to 60% of itself, and typically moves a centre by 0.1 eV, or by 0.3 for an early metal's d and 0.7 for a metal's p."}, "notes": ["Our DFT code projects the states on free atoms' orbitals, made orthogonal by Löwdin's method, and our own script averages over energy, so counts and shares are approximate.", "A shell's centre is the mean energy of the middle 80% of its filled states, over all its element's atoms, and its marks are the means around their 10% and 90% points. Its count includes its share of the bonds, so a formally empty shell has one too.", "What a shell has below the lowest energy that is counted, as in the 2s bands of N, O and F, is left out, so its count can be short.", "Energies are from the valence-band top, and states are counted down to −12 eV. A shell may have gaps between its marks, so its centre is a mean and needn't be a level. Weight in a distant band can pull a mark far out, and the centre too.", "The shares of the highest filled and the lowest empty state are means over any states that are degenerate with them. Those within 0.3 eV can differ, since a flatter band nearby can outweigh that state.", "The rest of the states lies in shells that aren't named, such as most elements' outer s, or in no orbital, as between the atoms. Most metals' empty p shells aren't projected on, so their neighbours' counts and shares take in part of that weight.", "The empty d shell of Sr is projected on for the shares, and not for the counts.", "The d shell of Sr is wide enough to take in part of the neighbours' states, so its weight in the filled states can be too high."], "values": {"filled_shells": {"Si 3p": {"electrons_per_atom": 3.2, "centre_eV": -3.07, "lower_mark_eV": -7.5, "upper_mark_eV": -0.8}, "F 2p": {"electrons_per_atom": 5.8, "centre_eV": -6.83, "lower_mark_eV": -7.3, "upper_mark_eV": -6.3}}, "shares_within_0.3_eV_of_the_valence_band_top_percent": {"Si 3p": 49, "Sr 4d": 24, "F 2p": 3, "the rest": 24}, "shares_within_0.3_eV_of_the_conduction_band_bottom_percent": {"Si 3p": 37, "Sr 4d": 24, "F 2p": 1, "the rest": 38}, "shares_of_the_highest_filled_state_percent": {"Si 3p": 43, "Sr 4d": 27, "F 2p": 5, "the rest": 26}, "shares_of_the_lowest_empty_state_percent": {"Si 3p": 34, "Sr 4d": 27, "the rest": 39}}, "structure": {"cell": {"a": 3.997, "c": 26.11}, "sites": [["Sr", "6c", 0, 0, 0.1009], ["Si", "6c", 0, 0, 0.3498], ["F", "6c", 0, 0, 0.1975]], "relaxed_in": "r²SCAN", "starting_structure": "a calculated one from the Alexandria database"}, "ground_state": {"method": "r²SCAN", "program": "our DFT code", "energy_above_hull_meV_per_atom": 42, "magnetic_order": "none"}, "notes_on_the_results": {"notes": ["The remaining notes are on the crystal's structure and ground state.", "At its size, the gap in r²SCAN is typically 20 to 40% too narrow, by our tests, and can be under half the real one."]}, "run_times": {"this_property": ["Our DFT code, r²SCAN single point with density of states, 2 runs (6 atoms, 9×9×9 k-mesh, 16×16×16 k-mesh for the density of states): 11 to 12 s each on 16 vCPUs (AMD EPYC).", "Of these, the runs added for the analysis of the shells (methods run: r²SCAN) used 3.2 vCPU-minutes.", "Of these, the runs added for the analysis of the band edges (methods run: r²SCAN) used 2.9 vCPU-minutes.", "A calculation may also rest on runs that weren't added for it."]}}